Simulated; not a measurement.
{"material": "amorphous Zn₄₅In₃₉W₁₆ oxide", "nominal_atomic_percent": {"In": 15.51, "O": 60.24, "W": 6.36, "Zn": 17.89}, "how_its_cells_were_made": "The learned potential PET-MAD-S 1.6 cooled 6 melts of about 100 atoms (starting temperature 2900 to 3400 K) at 63 to 220 K/ps, with its pressure corrected to DFT's, to 45% of their starting temperature, and then to 300 K in a few ps. VASP, in r²SCAN+rVV10 without spin, then relaxed each glass's atoms and volume at 0 K. Springs kept the hot anions from pairing. So fast a quench leaves more disorder than a real glass has, and the composition may really crystallise or unmix.", "cell": "Number 5 of 6. One cell's values scatter about the glass's.", "atoms_in_the_cell": {"In": 16, "O": 60, "W": 6, "Zn": 18}, "structure": {"method": "A learned potential's quench, last relaxed in r²SCAN+rVV10 by our DFT code.", "cubic_cell_side_angstrom": 10.794, "positions_angstrom": {"In": [[10.61, 2.59, 9.71], [4.16, 3.89, 7.52], [5.25, 9.72, 10.78], [1.52, 1.44, 6.7], [6.84, 2.07, 7.54], [6.87, 5.73, 7.45], [1.08, 6.91, 4.12], [10.06, 8.78, 9.95], [5.98, 2.1, 1.85], [4.26, 8.83, 3.3], [10.25, 10.69, 1.77], [9.32, 7.27, 2.37], [7.46, 0.36, 4.83], [4.15, 6.07, 10.14], [7.51, 9.09, 7.86], [4.45, 0.97, 5.28]], "O": [[8.44, 4.95, 8.94], [2.71, 4.66, 6.24], [6.06, 6.23, 9.4], [10.73, 6.67, 10.12], [7.37, 7.51, 6.47], [3.48, 0.08, 9.68], [3.69, 9.46, 1.3], [0.77, 9.13, 8.51], [3.11, 10.64, 6.65], [6.16, 3.92, 8.24], [0.72, 10.53, 5.59], [2.11, 8.6, 3.31], [5.19, 2.71, 6.15], [0.43, 1.06, 8.43], [4.32, 3.62, 3.51], [6.08, 0.22, 6.63], [10.04, 7.9, 4.38], [8.16, 4.84, 5.83], [2.95, 2.23, 8.12], [1.62, 3.87, 3.0], [3.64, 0.05, 3.67], [3.57, 6.58, 8.01], [2.6, 2.31, 5.12], [4.45, 8.03, 5.54], [1.83, 2.0, 10.62], [8.6, 10.22, 9.31], [10.65, 2.67, 5.96], [0.79, 9.64, 0.44], [5.16, 5.54, 6.1], [0.46, 6.71, 2.13], [8.95, 10.57, 3.43], [5.38, 1.69, 9.37], [5.66, 9.17, 8.84], [10.5, 5.12, 4.73], [6.64, 0.25, 0.93], [4.09, 1.9, 1.0], [8.57, 7.55, 9.04], [2.94, 5.9, 4.27], [8.68, 10.22, 6.41], [1.2, 0.85, 2.49], [6.1, 1.62, 3.82], [9.06, 8.96, 1.19], [8.0, 6.01, 1.19], [6.74, 4.41, 3.17], [8.56, 2.03, 8.74], [0.28, 4.34, 8.59], [1.88, 7.45, 6.05], [5.13, 6.88, 3.17], [9.65, 1.49, 0.57], [5.42, 5.24, 0.95], [3.81, 3.96, 9.76], [6.29, 9.51, 3.84], [9.31, 3.06, 3.37], [10.74, 3.92, 0.65], [2.58, 6.61, 0.44], [7.66, 6.92, 3.57], [6.28, 8.12, 1.04], [10.15, 6.57, 7.12], [7.32, 3.04, 0.59], [7.98, 2.35, 5.65]], "W": [[3.55, 6.58, 6.22], [3.66, 2.06, 9.89], [6.41, 5.94, 2.3], [2.82, 3.98, 4.29], [10.0, 5.79, 8.69], [9.48, 3.64, 5.06]], "Zn": [[8.98, 6.67, 5.46], [9.03, 3.33, 1.45], [4.49, 10.3, 7.89], [0.99, 5.55, 0.67], [1.95, 8.26, 1.29], [1.58, 9.2, 6.83], [1.57, 10.52, 9.6], [6.41, 7.84, 4.85], [6.36, 3.45, 4.79], [7.34, 9.54, 2.13], [9.5, 0.47, 7.84], [1.75, 10.44, 4.01], [9.91, 9.7, 4.97], [6.73, 4.34, 10.1], [3.0, 0.45, 1.77], [7.94, 1.03, 10.39], [7.34, 7.27, 10.48], [1.1, 2.6, 1.62]]}}, "density": {"method": "The volume that VASP's r²SCAN+rVV10 gave after the learned potential's quench.", "known_error": "It was 4% from the measured density (root mean square) in 45 oxide glasses and dense films.", "g_per_cm3": 6.7}, "thermal_conductivity": {"method": "Calculated by the harmonic theory of Allen and Feldman, in r²SCAN+rVV10 without spin, by our plane-wave PAW DFT code. That relaxed the cell's atoms again at its volume, to 0.003 eV/Å, and found its force constants by perturbation theory, at 500 eV and Γ. They were interpolated to 4×4×4 wavevectors, with the long-ranged forces of the Born charges. A mode's diffusivity sums its couplings to the others by the heat flux, and we gave that sum's delta function a Gaussian's standard deviation of 1 meV, which is four spacings of the lower half of the modes. The modes have Bose–Einstein statistics, and the structure is frozen at every temperature. Anharmonicity, the long free paths of sound waves, any electrons' heat and a film's interfaces are left out.", "known_error": "It usually reads low, and it failed its check on films. For about 55 bulk oxide glasses at room temperature, it gave a median 0.8 of the measured value, and 0.65 to 1.1 for eight in ten. About a quarter of those were measured as diffusivities, which we multiplied by our own heat capacities. For 19 oxide and nitride films the median was 0.8 too, but that range was 0.5 to 1.6, and it predicted the changes between one laboratory's films no better than assuming none. In–Zn and In–Ga–Zn oxides read 0.45 to 0.75, and no oxide of Hf or Zr could be checked. Other temperatures are nearly unchecked, and the cold values can be much lower still, as Si₃N₄'s was at 100 K.", "at_300_k_w_per_m_k": 0.735, "along_x_y_and_z_at_300_k_w_per_m_k": [0.743, 0.686, 0.777], "by_temperature_w_per_m_k": {"100 K": 0.42, "150 K": 0.547, "200 K": 0.634, "250 K": 0.694, "300 K": 0.735, "400 K": 0.786, "500 K": 0.813, "600 K": 0.829}}, "dielectric_response": {"method": "Perturbation theory in r²SCAN+rVV10 by our DFT code, on a shifted 2×2×2 mesh, with the ions' part from the harmonic modes at Γ. One soft mode can dominate that part in a cell.", "known_error": "These weren't themselves checked against measurements. In 356 oxide cells both constants were a median 2% above those of a method in VASP, whose static constant erred by about 25% against measured oxides. That one was 1.6 to 1.8 times too high for five of nine films with much La or Zr, and only 0.4 to 0.6 of the four highest measured constants, those of Nb₂O₅, SrTa₂O₆, LaLuO₃ and a bismuth borate.", "electronic_dielectric_constant": 4.37, "static_dielectric_constant": 16.9, "mean_born_charges_e": {"In": 3.4, "O": -2.14, "W": 5.64, "Zn": 2.21}}, "notes_on_the_results": {"remarks": ["2 of the 6 melts showed Bragg peaks at first, and ended amorphous only when cooled again, faster."]}, "run_times": ["r²SCAN+rVV10 relaxation, perturbation theory with a field and Allen–Feldman sums in our DFT code (100 atoms): 567 s on 16 vCPUs (AMD EPYC)."]}